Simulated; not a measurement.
{"formula": "K2PuO4(O2)", "space_group": "C2/m", "property": "band gap", "method": {"name": "HSE06, without phonons or spin–orbit coupling", "program": "dft", "known_error": "We have no test on such magnets, and in our tests on four magnetic dioxides of actinides HSE06 missed the measured gap by 0.3 eV on average."}, "notes": ["Spin–orbit coupling, which is left out, splits a partly filled f shell, and may change this gap markedly.", "Coordinates of k are in the reciprocal axes of the conventional cell.", "The remaining notes are on the crystal's structure and ground state.", "A partly filled 5f shell has several states in r²SCAN, and a calculation can end in one that is up to 0.1 eV per atom above the lowest, with another gap and another ranking of the magnetic orders.", "r²SCAN puts the filled 5f levels of plutonium too high and the empty ones too low, so the real gap may be much wider than r²SCAN's, as it was by 1.5 to 2 eV in our tests of three dioxides.", "r²SCAN can choose the wrong magnetic order, or give one to a crystal that really has none."], "caution": "The crystal's structure or ground state is in some doubt; see the notes after the results.", "structure": {"cell": {"a": 7.422, "b": 11.124, "c": 5.363, "beta": 130.78}, "sites": [["K", "4g", 0, 0.3341, 0], ["Pu", "2a", 0, 0, 0], ["O", "4i", 0.1026, 0, 0.5317], ["O", "8j", 0.225, 0.1197, 0.1606]], "relaxed_in": "r²SCAN", "starting_structure": "a calculated one from the Alexandria database"}, "values": {"band_gap_eV": 2.56, "gap_type": "direct", "valence_top_at": "zone-boundary point k = (0, 0, 0.5)", "conduction_bottom_at": "zone-boundary point k = (0, 0, 0.5)", "least_direct_gap_eV": 2.56, "band_gap_with_spin_orbit_eV": null}, "ground_state": {"method": "r²SCAN", "program": "dft", "energy_above_hull_meV_per_atom": 57, "band_gap_eV": 0.88, "band_gap_with_spin_orbit_eV": 0.77, "magnetic_order": "ferromagnetic", "kind_of_order_is_decided_in_this_method": false}, "notes_on_the_results": {"notes": ["Both edges belong to the minority spin.", "HSE06 with spin–orbit coupling isn't set up here for magnets. The change that the coupling makes in r²SCAN would leave a gap of 2.45 eV, but what it does to this partly filled shell there needn't hold in HSE06.", "The remaining notes are on the crystal's structure and ground state.", "The ground state's moments on plutonium are the spins alone, without the orbital moments that spin–orbit coupling brings. The real moments on plutonium, and their order, may be quite different, or they may vanish.", "The magnetic order is undecided, since the lowest states are too close to rank with confidence."]}, "run_times": {"this_property": ["HSE06 single point with band energies, 2 runs (9 atoms, 45 k-points, bands at 5 k-points, spin-polarised): 1.8 to 2.3 min each on 16 vCPUs (Intel Xeon).", "PBEsol+U single point, 7 runs (9 atoms, 16 k-points, spin-polarised): 5 to 47 s each on 4 vCPUs, summing to 1.9 min.", "PBEsol+U search for the lowest filling of the orbitals (9 atoms, 16 k-points, spin-polarised, light settings): 17 s on 4 vCPUs (AMD EPYC).", "Together these used 75 vCPU-minutes."]}}